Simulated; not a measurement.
{"formula": "Na2BeSiO4", "space_group": "P2_1/c", "property": "point defect", "of": {"defect": "Li on Be's site"}, "method": {"name": "r²SCAN supercell at one k-point, searched from several starting structures in PBEsol, corrected for its size, and set against HSE06's band edges", "program": "VASP 6.6.1, with our DFT code for the band edges and the permittivity, and pydefect 0.10.1 for the correction", "known_error": "Twenty-four acceptors' levels were 0.26 eV from measured ones on average, and mostly too deep, and localised holes were up to 0.8 eV too deep; formation energies were 0.5 eV off for Schottky and Frenkel pairs, nearly all in halides, and a like calculation of neutral oxygen vacancies was 0.8 eV off."}, "notes": ["Charges from +1 to −1 were calculated, in a supercell of 128 atoms whose images lie 12.1 Å apart. There, at one mean-value k-point, away from Γ, VASP relaxed nine defect structures with PBEsol, and then, with r²SCAN, the best at each charge that the defect held. A relaxation stops, often at its first step in the second functional, once it is predicted to gain under 4 meV more in the first or 8 meV in the second, and that gain is counted. One that runs out of steps may have up to 50 meV left. The size correction (after Kumagai and Oba) uses a static permittivity of 4.8 to 7.7 by axis.", "The remaining notes are on the crystal's structure and ground state.", "The gap in r²SCAN is typically 20 to 30% too narrow, by our tests."], "caution": "Some of these results are doubtful; see the notes after them.", "values": {"host_band_gap_eV": 6.53, "stable_charges": [0, -1], "further_charges_may_be_stable": true, "transition_levels": [{"charges": "0/-1", "above_valence_band_eV": 2.1, "below_conduction_band_eV": 4.42, "kind": "hole localised at the defect"}], "formation_energy_with_fermi_level_at_valence_band_top_eV": {"+1": 2.09, "0": 1.1, "-1": 3.2}, "formation_energy_with_fermi_level_in_mid_gap_eV": -0.06, "growth_for_these_energies": {"favours_the_defect": "most", "chemical_potentials_from_elements_at_0_K_eV": {"Li": -2.74, "Be": -5.01}, "in_equilibrium_with": ["O₂ gas at 1000 K and 1 bar", "solid Na₂SiO₃ from the Materials Project", "solid Na₄SiO₄ from the Materials Project", "solid NaLi₃SiO₄ from the Materials Project"]}, "unpaired_electrons": {"0": 1, "-1": 0}, "capture_of_a_carrier": {"charge_before": 0, "captures": "electron", "zero_phonon_line_eV": 4.42, "relaxation_energy_eV": 1.43, "mean_phonon_energy_meV": 75, "huang_rhys_factor": 19.0, "classical_barrier_to_nonradiative_capture_eV": 1.56, "emission_peak_if_radiative_eV": 2.99, "emission_width_at_300_K_eV": 0.82}}, "structure": {"cell": {"a": 7.023, "b": 4.938, "c": 9.896, "beta": 90.03}, "sites": [["Na", "4e", 0.0015, 0.2097, 0.1102], ["Na", "4e", 0.2642, 0.6837, 0.1397], ["Be", "4e", 0.499, 0.6582, 0.412], ["Si", "4e", 0.278, 0.156, 0.3419], ["O", "4e", 0.0605, 0.2354, 0.3756], ["O", "4e", 0.3143, 0.6635, 0.8787], ["O", "4e", 0.3174, 0.207, 0.1807], ["O", "4e", 0.4385, 0.168, 0.9254]], "relaxed_in": "r²SCAN", "starting_structure": "a calculated one from the Materials Project"}, "ground_state": {"method": "r²SCAN", "program": "our DFT code", "energy_above_hull_meV_per_atom": 0, "magnetic_order": "none"}, "notes_on_the_results": {"notes": ["Aligned by the mean electrostatic potential, HSE06's valence-band top lies 0.83 eV below r²SCAN's, and its conduction-band bottom 0.20 eV above r²SCAN's, whose gap is 5.49 eV with the supercell's settings. Unless it is said below, a deep level stays put while those edges move, so its depth changes by that edge's shift.", "At the level (0/−1) the hole is localised on a pair of O that were 2.64 Å apart. Its energy is taken from the orbital that it empties, in the distorted cell with that orbital filled, since r²SCAN would spread it out, and moves with the valence-band top from r²SCAN to HSE06. It isn't known whether the defect can turn positive, since no starting structure put a second hole into the first one's distortion.", "At a charge of −1, it has 4 O at 1.82 to 1.90 Å, where Be had 4 O at 1.60 to 1.67 Å. At a charge of 0 the defect has the localised hole. It is shared by two O, which close from 2.64 to 2.38 Å and hold 52% and 40% of its orbital.", "At a charge of 0 the defect can capture an electron from the conduction-band bottom, which frees 4.42 eV. The atoms then move, by 2.2 amu^½ Å in mass-weighted distance, and give 1.43 eV to phonons, so the emission peaks at 2.99 eV. Of that relaxation, 0.42 eV is the correction for the cell's size, mostly for the ions' polarisation beyond it. The motion and its forces are only those within the cell. By the forces that set off that motion, the phonons' mean energy is 75 meV, and so the Huang–Rhys factor is 19. That makes the band 0.77 eV wide at half its height in the cold, and 0.82 eV at 300 K. The two states' parabolas cross 1.6 eV up, which is the classical barrier to capture without light. Any error in HSE06's gap passes into these energies. Stiff modes rule the phonons' mean energy, so the Huang–Rhys factor is a lower bound. In our tests in GaN, this method's emission peaks were 0.15 to 0.9 eV too low.", "By this method a hole also traps itself in the perfect crystal, by 1.04 eV, so no more than the rest of its depth binds it to the defect.", "O₂ is taken as no richer than at 1000 K and 1 bar, and all else is at 0 K. With the Fermi level less than 3.32 eV below the conduction-band bottom its energy is below zero, so it would form until it had pushed the Fermi level back. The supercell's shape and volume were held, and the strain around this Li reaches its images, so the formation energies may be too high or too low.", "Only the nearest neighbours are listed, so longer bonds may be left out. HSE06 often makes so wide a gap too narrow, by a few tenths of an eV or, in the widest, by over 2 eV, so levels may lie further from one edge or both than is given, and one just inside the true gap may be missed. The edges' error also passes into the formation energies of charged states, and of those with a shallow or localised carrier."]}, "run_times": {"this_property": ["Our DFT code, r²SCAN single point (32 atoms, 32 k-points): 15 s on 4 vCPUs (Intel Xeon 6975P-C).", "Our DFT code, HSE06 single point with band energies (32 atoms, 18 k-points, bands at 1 k-point): 2.2 min on 16 vCPUs (Intel Xeon).", "Our DFT code, r²SCAN single point with band energies (32 atoms, 72 k-points, bands at 4 k-points): 41 s on 4 vCPUs (Intel Xeon Platinum 8488C).", "Our DFT code, r²SCAN DFPT Γ-point phonons, permittivity and Born charges with their ground state (32 atoms, 32 k-points, further k-points of its own for the field's response): 40 s on 16 vCPUs (AMD EPYC).", "pydefect, finite-size charge corrections, 15 runs: 2 to 3 s each on 4 vCPUs (AMD EPYC), summing to 31 s.", "Its runs, timed or not, include those on the perfect crystal, and any on an element, but not those behind its hull of competing phases."]}}